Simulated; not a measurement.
{"formula": "Fe3F8·2H2O", "space_group": "P-1", "property": "magnetic ordering temperature, exchange couplings and magnons", "method": {"name": "r²SCAN+U (U = 2.5 eV on Fe) fit to collinear orders' energies, with a classical Monte Carlo", "program": "The DFT code and UppASD 6.0.2", "known_error": "On oxides and fluorides with a U it was mostly too low, and came within a quarter of the measured ordering temperature for 7 of 9 in our first test but only 1 of 11 in a second, where it gave 0.1 to 2 times the measured one, and it was far too high for a ferromagnetic iodide."}, "notes": ["These values belong to the calculated collinear order, which may well not be the real one, and another order would have others.", "The couplings are from the energies of collinear orders, with the relaxed crystal held. 14 runs were made, in cells of up to 34 atoms. The k-meshes have 60 to 120 points.", "The model leaves out anisotropy, which can hold a collinear order against a small gain.", "The Curie–Weiss temperature is much rougher than an ordering temperature, and can have the wrong sign where couplings compete.", "A coupling's neighbours are the number of such pairs that an atom of its first site has, on average.", "With a U the couplings and magnons may still be too strong. Classical spins order too low, which can hide that in the temperature.", "An element's sites are numbered as they come in the structure.", "The remaining notes are on the crystal's structure and ground state.", "The crystal's structure is within 0.1 Å of space group C2/m.", "In our tests on five chlorides and bromides, the gap in r²SCAN with a U was up to 1.5 eV too narrow. We have tested no fluoride, whose gap may be several eV too narrow.", "r²SCAN+U can choose the wrong magnetic order, or give one to a crystal that really has none.", "With a U, an order of the d orbitals can distort a crystal far more than it really does."], "caution": "Some of these results are doubtful; see the notes after them.", "structure": {"cell": {"a": 5.297, "b": 5.3, "c": 7.389, "alpha": 71.39, "beta": 71.06, "gamma": 89.12}, "sites": [["Fe", "1a", 0, 0, 0], ["Fe", "1e", 0.5, 0.5, 0], ["Fe", "1f", 0.5, 0, 0.5], ["O", "2i", 0.2507, 0.7531, 0.4428], ["H", "2i", 0.1084, 0.8192, 0.3895], ["H", "2i", 0.3149, 0.6068, 0.3929], ["F", "2i", 0.1636, 0.0643, 0.7126], ["F", "2i", 0.1728, 0.6738, 0.0612], ["F", "2i", 0.3035, 0.1938, 0.0023], ["F", "2i", 0.4347, 0.3437, 0.2873]], "relaxed_in": "r²SCAN+U (U = 2.5 eV on Fe)", "starting_structure": "a measured one from the Crystallography Open Database"}, "values": {"curie_temperature_K": null, "mean_field_temperature_K": null, "curie_weiss_temperature_K": -382, "model_keeps_the_order": false, "magnon_bandwidth_meV": null, "mean_spins_with_what_they_induce_μB": {"Fe3": 4.0, "Fe2": 5.0, "Fe1": 5.0}, "chief_couplings": [{"pair": "Fe2–Fe1", "distance_Å": 3.72, "neighbours": 2, "spins": "opposed", "J_meV": -22.4}, {"pair": "Fe2–Fe1", "distance_Å": 3.77, "neighbours": 2, "spins": "opposed", "J_meV": -25.8}, {"pair": "Fe3–Fe1", "distance_Å": 3.78, "neighbours": 2, "spins": "opposed", "J_meV": -11.7}, {"pair": "Fe3–Fe2", "distance_Å": 3.8, "neighbours": 2, "spins": "parallel", "J_meV": -9.7}]}, "measured": ["Measured on Fe3F8(H2O)2 (C2/m): Curie-Weiss temperature -240 K (magnetic susceptibility)."], "ground_state": {"method": "r²SCAN+U", "program": "dft", "energy_above_hull_meV_per_atom": 0, "magnetic_order": "ferrimagnetic", "kind_of_order_is_decided_in_this_method": false}, "notes_on_the_results": {"notes": ["They are fitted to E = −Σ J e·e over pairs of unit vectors, so a positive J favours parallel spins. There are 7 couplings, out to 5.3 Å, which take in those of longer bonds. Of the couplings, 3 are too small to tell from none, and taken as none. The fit misses the energies by 0.30 meV per spin, where those energies span 80 meV per spin.", "All of one atom's couplings add up to: Fe3 +4.07, Fe2 +76.9, Fe1 +120 meV. In such a sum each counts as positive where it favours this order. In the model, parallel spins lie 80 meV per spin above this order, with the structure held.", "Cooled in UppASD, the model ends in a spiral or canted state, 0.60 meV per spin below this order. That gain is 1.8% of the cooled state's energy. In that state the Fe3–Fe1 pairs at 3.78 Å that are opposed in this order have a mean cosine of −0.58, and the Fe3–Fe2 pairs at 3.80 Å that are parallel in this order have a mean cosine of +0.18.", "In a classical Monte Carlo (UppASD) the cooled state orders at 135 K, against 373 K in mean field. Since that state isn't the collinear order that was calculated, neither of its temperatures is given as a value. In a ferrimagnet the Curie–Weiss temperature describes only the susceptibility far above the transition, and says little about the transition itself.", "With the same couplings, quantum spins that all had one S would have mean-field and Curie–Weiss temperatures (S + 1)/S times as large as these classical ones. But the model's moments differ in size, and if the real spins do too, no such factor holds.", "The remaining notes are on the crystal's structure and ground state.", "The crystal's relaxation began in space group C2/m with 17 atoms in the primitive cell, and didn't keep that symmetry.", "The magnetic order is undecided, since the lowest states are too close to rank with confidence."]}, "run_times": {"this_property": ["r²SCAN+U single point, 14 runs (spin-polarised): from 15 s (17 atoms, 120 k-points) to 43 s (34 atoms, 4×4×4 k-mesh) on 16 vCPUs (AMD EPYC), summing to 6.4 min.", "UppASD, classical Heisenberg Monte Carlo temperature scan with the model's ground state (3 spins and 8 couplings per cell, supercells of some thousands of spins): 26 s on 16 vCPUs (AMD EPYC).", "Together these used 1.8 vCPU-hours."]}}